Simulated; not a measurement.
{"formula": "C17H13BF4N2O3", "space_group": "P-1", "property": "orbital make-up of the electronic states", "method": {"name": "r²SCAN+rVV10, with Löwdin's projections of the states", "program": "our DFT code", "known_error": "In our tests on 61 crystals, our DFT code and VASP agreed within 0.05 eV on a centre and 1 point on a share nine times in ten, but another choice of orbitals often changes a share by 10 to 60% of itself, and typically moves a centre by 0.1 eV, or by 0.3 for an early metal's d and 0.7 for a metal's p."}, "notes": ["Our DFT code projects the states on free atoms' orbitals, made orthogonal by Löwdin's method, and our own script averages over energy, so counts and shares are approximate.", "A shell's centre is the mean energy of the middle 80% of its filled states, over all its element's atoms, and its marks are the means around their 10% and 90% points. Its count includes its share of the bonds, so a formally empty shell has one too.", "Energies are from the valence-band top, and states are counted down to −12 eV. A shell may have gaps between its marks, so its centre is a mean and needn't be a level. Weight in a distant band can pull a mark far out, and the centre too.", "The shares of the highest filled and the lowest empty state are means over any states that are degenerate with them. Those within 0.3 eV can differ, since a flatter band nearby can outweigh that state.", "The rest of the states lies in shells that aren't named, such as most elements' outer s, or in no orbital, as between the atoms."], "caution": "Some of these results are doubtful; see the notes after them.", "values": {"filled_shells": {"C 2p": {"electrons_per_atom": 2.6, "centre_eV": -5.13, "lower_mark_eV": -9.6, "upper_mark_eV": -1.6}, "H 1s": {"electrons_per_atom": 0.7, "centre_eV": -5.28, "lower_mark_eV": -9.6, "upper_mark_eV": -2.9}, "B 2p": {"electrons_per_atom": 0.8, "centre_eV": -6.12, "lower_mark_eV": -6.6, "upper_mark_eV": -5.0}, "O 2p": {"electrons_per_atom": 4.4, "centre_eV": -3.85, "lower_mark_eV": -7.8, "upper_mark_eV": -0.8}, "N 2p": {"electrons_per_atom": 3.1, "centre_eV": -5.33, "lower_mark_eV": -10.4, "upper_mark_eV": -0.8}, "F 2p": {"electrons_per_atom": 5.6, "centre_eV": -3.86, "lower_mark_eV": -6.8, "upper_mark_eV": -2.3}}, "shares_within_0.3_eV_of_the_valence_band_top_percent": {"C 2p": 66, "N 2p": 16, "O 2p": 14, "H 1s": 2, "F 2p": 1, "the rest": 1}, "shares_within_0.3_eV_of_the_conduction_band_bottom_percent": {"C 2p": 89, "O 2p": 6, "N 2p": 2, "the rest": 2}, "shares_of_the_highest_filled_state_percent": {"C 2p": 66, "N 2p": 17, "O 2p": 14, "H 1s": 2, "F 2p": 1, "the rest": 1}, "shares_of_the_lowest_empty_state_percent": {"C 2p": 91, "O 2p": 5, "N 2p": 2, "the rest": 2}}, "structure": {"cell": {"a": 7.75, "b": 7.66, "c": 14.394, "alpha": 92.75, "beta": 104.64, "gamma": 113.75}, "sites": [["C", "2i", 0.0098, 0.1542, 0.1136], ["C", "2i", 0.1441, 0.9295, 0.7549], ["C", "2i", 0.2327, 0.5135, 0.5174], ["C", "2i", 0.237, 0.015, 0.5489], ["C", "2i", 0.2494, 0.5178, 0.6151], ["C", "2i", 0.2786, 0.0619, 0.4641], ["C", "2i", 0.3173, 0.0578, 0.7321], ["C", "2i", 0.3314, 0.0793, 0.9279], ["C", "2i", 0.3327, 0.6496, 0.0282], ["C", "2i", 0.3373, 0.629, 0.3807], ["C", "2i", 0.3576, 0.1032, 0.6444], ["C", "2i", 0.3803, 0.6491, 0.4836], ["C", "2i", 0.4176, 0.6594, 0.6843], ["C", "2i", 0.434, 0.2082, 0.346], ["C", "2i", 0.4458, 0.2077, 0.4456], ["C", "2i", 0.4513, 0.7386, 0.3288], ["C", "2i", 0.4805, 0.1866, 0.8059], ["H", "2i", 0.0324, 0.7881, 0.9513], ["H", "2i", 0.0716, 0.0556, 0.097], ["H", "2i", 0.1151, 0.2709, 0.1726], ["H", "2i", 0.0958, 0.8967, 0.5433], ["H", "2i", 0.1041, 0.4051, 0.4628], ["H", "2i", 0.1335, 0.4127, 0.6391], ["H", "2i", 0.1647, 0.9736, 0.3981], ["H", "2i", 0.2008, 0.6238, 0.0495], ["H", "2i", 0.1973, 0.5126, 0.3378], ["H", "2i", 0.3027, 0.0995, 0.2931], ["H", "2i", 0.3207, 0.6952, 0.9576], ["H", "2i", 0.3571, 0.519, 0.0254], ["H", "2i", 0.43, 0.6626, 0.7611], ["B", "2i", 0.0789, 0.3578, 0.8176], ["O", "2i", 0.0085, 0.1836, 0.306], ["O", "2i", 0.3383, 0.0933, 0.0131], ["O", "2i", 0.3795, 0.6913, 0.2276], ["N", "2i", 0.1645, 0.9515, 0.8548], ["N", "2i", 0.4984, 0.1957, 0.8997], ["F", "2i", 0.0135, 0.2952, 0.897], ["F", "2i", 0.0344, 0.7879, 0.2653], ["F", "2i", 0.0608, 0.5276, 0.7988], ["F", "2i", 0.2781, 0.3931, 0.8366]], "relaxed_in": "r²SCAN+rVV10", "starting_structure": "a measured one from the Crystallography Open Database"}, "ground_state": {"method": "r²SCAN+rVV10", "program": "our DFT code", "energy_above_hull_meV_per_atom": 220, "magnetic_order": "none"}, "notes_on_the_results": {"notes": ["What a shell has below the lowest energy that is counted, as in the 2s bands of N, O and F, is left out, so its count can be short. That limit may run through a band here, so the marks and centres of N 2p may depend on it.", "The remaining notes are on the crystal's structure and ground state.", "In our tests on crystals of molecules, so narrow a gap in r²SCAN+rVV10 was typically 25 to 40% narrower than HSE06's, which may itself be too narrow."]}, "run_times": {"this_property": ["Our DFT code, r²SCAN+rVV10 single point with density of states (80 atoms, 48 k-points, 256-point k-mesh for the density of states): 6.8 min on 16 vCPUs (Intel Xeon)."]}}